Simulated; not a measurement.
{"formula": "BaSrTi2O6", "space_group": "I4mm", "property": "Seebeck coefficient against doping and temperature", "of": {"carriers": "holes"}, "method": {"name": "Boltzmann equation at a constant relaxation time, on HSE06's bands with spin–orbit coupling, as our own script fitted them to its levels and r²SCAN's", "program": "The DFT code and BoltzTraP2 26.3.1"}, "notes": ["BoltzTraP2 interpolated the bands from 135 k-points that symmetry leaves distinct, and misses further points near the edges by about 1 meV.", "Each mass is that of one parabolic band with as many holes and the same conductivity or Seebeck coefficient.", "While one sign of carrier conducts, the coefficient depends on how the relaxation time changes with energy, and not on its length. The second set of values has scattering in proportion to the density of states, which in doped crystals missed measurements by more, nearly always falling short, and sometimes had the wrong sign.", "Doping only moves the Fermi level in the static crystal's bands, which is crude at 10²¹ per cm³. Phonon drag and polarons are left out, and whether the crystal can be so doped or so heated isn't calculated.", "The remaining notes are on the crystal's structure and ground state.", "The gap in r²SCAN is typically 20 to 30% too narrow, by our tests."], "caution": "Some of these results are doubtful; see the notes after them.", "structure": {"cell": {"a": 5.574, "c": 8.021}, "sites": [["Ba", "2a", 0, 0, 0], ["Sr", "2a", 0, 0, 0.4944], ["Ti", "4b", 0, 0.5, 0.2428], ["O", "4b", 0, 0.5, 0.0125], ["O", "8c", 0.2489, 0.2489, 0.2593]], "relaxed_in": "r²SCAN", "starting_structure": "an ordered model of a disordered alloy, made by putting other elements into a structure from the Materials Project or the Crystallography Open Database and relaxing it with the learned potential PET-OMat"}, "values": {"net_doping_per_cm3": [1e+18, 1e+19, 1e+20, 1e+21], "seebeck_coefficient_microvolt_per_K": {"300 K": [624, 427, 236, 78], "600 K": [724, 526, 330, 158], "900 K": [789, 591, 394, 211]}, "seebeck_coefficient_with_scattering_by_density_of_states_microvolt_per_K": {"300 K": [560, 363, 182, 46], "600 K": [660, 462, 268, 94], "900 K": [717, 519, 323, 140]}, "seebeck_coefficient_by_axis_microvolt_per_K": {"a": {"300 K": [625, 427, 236, 74], "600 K": [716, 518, 321, 144], "900 K": [774, 576, 379, 194]}, "c": {"300 K": [598, 402, 226, 342], "600 K": [942, 744, 550, 340], "900 K": [948, 750, 550, 334]}}, "conductivity_over_relaxation_time_1e18_per_ohm_m_s": {"300 K": [0.02, 0.2, 1.9, 17], "600 K": [0.017, 0.17, 1.7, 16], "900 K": [0.016, 0.16, 1.6, 15]}, "conductivity_over_relaxation_time_by_axis_1e18_per_ohm_m_s": {"a": {"300 K": [0.029, 0.29, 2.8, 25], "600 K": [0.025, 0.25, 2.5, 22], "900 K": [0.022, 0.22, 2.2, 20]}, "c": {"300 K": [0.00077, 0.0076, 0.066, 0.72], "600 K": [0.0018, 0.018, 0.19, 3.2], "900 K": [0.0041, 0.041, 0.43, 5.5]}}, "fermi_level_below_the_valence_band_top_eV": {"300 K": [-0.12, -0.06, 0.01, 0.12], "600 K": [-0.3, -0.18, -0.06, 0.1], "900 K": [-0.51, -0.33, -0.15, 0.05]}, "conductivity_mass_in_electron_masses": {"300 K": [1.4, 1.4, 1.5, 1.7], "600 K": [1.6, 1.6, 1.6, 1.8], "900 K": [1.8, 1.8, 1.8, 1.9]}, "seebeck_mass_in_electron_masses": {"300 K": [2.8, 2.8, 2.8, 2.7], "600 K": [3.0, 3.0, 3.0, 3.3], "900 K": [3.3, 3.3, 3.3, 3.5]}, "highest_power_factor_over_relaxation_time_1e10_W_per_m_K2_s": {"300 K": 13, "600 K": 39, "900 K": 67}, "doping_at_that_power_factor_per_cm3": {"300 K": 3e+20, "600 K": 1e+21, "900 K": 1e+21}, "seebeck_coefficient_at_that_power_factor_microvolt_per_K": {"300 K": 152, "600 K": 158, "900 K": 211}, "gap_of_these_bands_eV": 3.34}, "ground_state": {"method": "r²SCAN", "program": "dft", "energy_above_hull_meV_per_atom": 10, "magnetic_order": "none"}, "notes_on_the_results": {"notes": ["The bands are r²SCAN's, corrected by a fit to HSE06's own levels at 42 k-points. Near the edges the fit misses a point that is left out of it by about 2 meV, on average.", "The bands have a gap of 3.34 eV, against a gap of 2.26 eV in r²SCAN with spin–orbit coupling.", "Within 0.3 eV of their top, the valence bands have maxima at Γ (one valley) and at Γ (one valley, shared by 2 bands, 0.17 eV lower).", "The values without an axis are for grains of all orientations side by side. It can conduct under 5% as well along c as it does at best, so the coefficient there is of little use.", "The highest power factor is sought among the dopings of 10¹⁷ to 10²¹ per cm³ that give the coefficient the carriers' own sign, and leave the Fermi level within 0.5 eV of the gap. At 600 and 900 K it is still rising at one of those limits."], "on_the_method": {"known_error": "In our only tests with gaps over 1 eV in r²SCAN, on three oxides and TiCoSb, whose gaps reach 2.2 eV, it fell short of all 14 measured coefficients, typically by a third."}}, "run_times": {"this_property": ["r²SCAN+SOC single point with band energies, 3 runs (10 atoms, 75 k-points): from 12 s (bands at 40 k-points) to 17 s (bands at 70 k-points) on 16 vCPUs (AMD EPYC), summing to 41 s.", "r²SCAN+SOC single point with band energies (10 atoms, 75 k-points, bands at 12 k-points): 18 s on 4 vCPUs (AMD EPYC).", "Gaussian-process model of a hybrid's correction to the bands, 3 runs: 2 to 3 s each on 4 vCPUs (AMD EPYC), summing to 7 s.", "HSE06+SOC single point with band energies, 2 runs (10 atoms, 75 k-points, light settings): 1.8 min (bands at 12 k-points) and 1.9 min (bands at 18 k-points) on 16 vCPUs (AMD EPYC).", "BoltzTraP2, band interpolation and Boltzmann transport (10 atoms, 18 bands, 135 irreducible k-points): 11 s on 4 vCPUs (AMD EPYC).", "BoltzTraP2, band interpolation and search for valleys (10 atoms, 18 bands, 135 irreducible k-points): 6 s on 4 vCPUs (AMD EPYC).", "Together these used 72 vCPU-minutes."]}}